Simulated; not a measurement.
{"formula": "Ac2TiVS6", "space_group": "P2_1/c", "property": "relaxed structure and formation energy", "method": {"name": "r²SCAN", "program": "dft", "known_error": "On compounds other than oxides and halides in our tests, it missed measured formation enthalpies by 0.06 eV per atom and volumes by 1.6% on average."}, "notes": ["A learned potential took the relaxation's first steps, and DFT finished it. No distortion of lower symmetry was looked for, except any that an order of spins or orbitals brings, so the crystal may be unstable against one.", "The values with spin–orbit coupling rest on a further run, with no atom moved and the spins started along c. All the others leave it out.", "The hull is built from a list of measured and predicted phases of these elements, in the same method. Most of those were relaxed by a learned potential and then loosely by DFT, which in a few left the potential's cell as it was.", "In our tests the cohesive energies of 22 transition metals missed by 0.4 eV per atom on average, and a compound carries its elements' errors in proportion.", "A label such as S1 counts that element's sites, in the structure's order.", "Our list of phases has no other structure of this formula, so none was compared.", "Actinium has no stable isotope, so this crystal is radioactive.", "r²SCAN can choose the wrong magnetic order, or give one to a crystal that really has none."], "caution": "Some of these results are doubtful; see the notes after them.", "values": {"formation_energy_eV_per_atom": -2.015, "energy_above_hull_meV_per_atom": 0, "cohesive_energy_eV_per_atom": 5.43, "band_gap_eV": 0.37, "gap_is_direct": false, "least_direct_gap_eV": 0.48, "density_g_per_cm3": 5.6, "volume_Å3_per_atom": 22.09, "magnetic_order": "antiferromagnetic", "kind_of_order_is_decided_in_this_method": true, "net_moment_μB_per_formula_unit": 0.0, "formation_energy_with_spin_orbit_eV_per_atom": -2.011, "band_gap_with_spin_orbit_eV": 0.36, "dimensions_of_bonding": 3, "is_polar": false, "nearest_neighbours_Å": {"Ti–S": 2.41, "V–S": 2.46, "Ac–S": 2.98}, "neighbours": {"Ac": "8 S at 2.98 to 3.23 Å [1 more S at 3.71 Å]", "Ti": "6 S (2 at 2.41, 2 at 2.46 and 2 at 2.48 Å) [TiS₆ octahedron]", "V": "6 S (2 at 2.46, 2 at 2.51 and 2 at 2.54 Å) [VS₆ octahedron]", "S1": "1 Ti at 2.41 Å, 1 V at 2.46 Å (Ti–S–V 155°) and 2 Ac at 2.98 and 3.00 Å", "S2": "1 Ti at 2.48 Å, 1 V at 2.51 Å (Ti–S–V 150°) and 3 Ac (1 at 3.03, 1 at 3.14 and 1 at 3.23 Å)", "S3": "1 Ti at 2.46 Å, 1 V at 2.54 Å (Ti–S–V 150°) and 3 Ac (1 at 3.01, 1 at 3.14 and 1 at 3.22 Å)"}, "shortest_distances_of_other_pairs_Å": {"Ac–V": 3.79, "Ac–Ti": 3.79}, "lowest_mixture_of_other_formulas": [{"formula": "Ac2S3", "space_group": "Pnma", "share_of_atoms": 0.5, "formation_energy_eV_per_atom": -2.536, "structure_is_by_analogy": true}, {"formula": "Ti4VS8", "space_group": "C2/m", "share_of_atoms": 0.325, "formation_energy_eV_per_atom": -1.557, "structure_is_by_analogy": true}, {"formula": "V3S4", "space_group": "C2/m", "share_of_atoms": 0.175, "formation_energy_eV_per_atom": -1.304, "structure_is_from": "the Materials Project"}], "energy_above_that_mixture_meV_per_atom": -13}, "structure": {"cell": {"a": 6.586, "b": 7.046, "c": 11.562, "beta": 124.55}, "sites": [["Ac", "4e", 0.274, 0.0816, 0.7501], ["Ti", "2a", 0, 0, 0], ["V", "2d", 0.5, 0, 0.5], ["S", "4e", 0.1686, 0.0066, 0.2476], ["S", "4e", 0.232, 0.7015, 0.0408], ["S", "4e", 0.3452, 0.1947, 0.0411]], "relaxed_in": "r²SCAN", "before_relaxation": {"source": "a calculated one from the Alexandria database", "space_group": "P2_1/c", "cell": {"a": 6.547, "b": 7.075, "c": 11.509, "beta": 124.48}, "sites": [["Ac", "4e", 0.277, 0.0848, 0.7502], ["Ti", "2a", 0, 0, 0], ["V", "2d", 0.5, 0, 0.5], ["S", "4e", 0.1695, 0.0055, 0.2495], ["S", "4e", 0.2332, 0.6986, 0.0417], ["S", "4e", 0.3501, 0.1961, 0.0417]]}}, "notes_on_the_results": {"notes": ["Through its 8 S, Ac shares faces with 1 Ti and 1 V, edges with 4 Ac, 2 Ti and 2 V, and corners with 6 Ac, 1 Ti and 1 V. Through its 6 S, Ti shares faces with 2 Ac, edges with 4 Ac, and corners with 2 Ac and 6 V. Through its 6 S, V shares faces with 2 Ac, edges with 4 Ac, and corners with 2 Ac and 6 Ti.", "The formation energy is relative to fcc Ac, ω-Ti (lower in r²SCAN than its usual form), bcc V and orthorhombic S₈.", "The band gap is indirect, from the zone-boundary point k = (0.5, 0.5, 0) to Γ. The least direct gap lies at the zone-boundary point k = (0, 0, 0.5). Here k is in the reciprocal axes of the conventional cell.", "Without a U, the gap in r²SCAN of a compound with moments on an open d shell can be several times too narrow."]}, "run_times": {"relaxation_and_ground_state": ["The learned potential PET-OMat, first guess at the structure, which DFT may not use (20 atoms): 9 s on 4 vCPUs (AMD EPYC).", "r²SCAN single point, 2 runs (20 atoms): 35 s (48 k-points, light settings) and 1.9 min (24 k-points, spin-polarised) on 4 vCPUs (Intel Xeon).", "r²SCAN single point, 13 runs (spin-polarised): from 36 s (20 atoms, 48 k-points, light settings) to 2.6 min (20 atoms, 96 k-points) on 16 vCPUs (Intel Xeon), summing to 17 min.", "r²SCAN relaxation, 2 runs (20 atoms, spin-polarised): 3.8 min (48 k-points, 5 steps) and 4.1 min (54 k-points, 7 steps) on 16 vCPUs (Intel Xeon).", "r²SCAN single point with band energies, 3 runs (20 atoms, spin-polarised): from 65 s (36 k-points, bands at 11 k-points) to 3.5 min (96 k-points, bands at 156 k-points) on 16 vCPUs (Intel Xeon), summing to 6.5 min.", "r²SCAN+SOC single point with band energies (20 atoms, 36 k-points, bands at 11 k-points): 5.1 min on 16 vCPUs (Intel Xeon).", "Together these used 9.9 vCPU-hours."]}}